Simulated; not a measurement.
{"formula": "Cs3LiPu2Se6", "space_group": "C2/m", "property": "refractive index and optical absorption", "method": {"name": "r²SCAN+rVV10 by independent particles, moved to HSE06's gap, without excitons, local fields, phonons or spin–orbit coupling", "program": "dft", "known_error": "We have no test on magnets, and in our tests on 54 other crystals with direct gaps over 1.2 eV, it missed the refractive index measured below the gap by 3% on average."}, "notes": ["Spin–orbit coupling, which is left out, splits a partly filled f shell, and may change the gap and this spectrum markedly.", "The onsets share the error of HSE06's gap. We have no test on such magnets, and in our tests on four magnetic dioxides of actinides HSE06 missed the measured gap by 0.3 eV on average.", "Coordinates of k are in the reciprocal axes of the conventional cell.", "The remaining notes are on the crystal's structure and ground state.", "A partly filled 5f shell has several states in r²SCAN, and a calculation can end in one that is up to 0.1 eV per atom above the lowest, with another gap and another ranking of the magnetic orders.", "r²SCAN puts the filled 5f levels of plutonium too high and the empty ones too low, so the real gap may be much wider than r²SCAN's.", "r²SCAN+rVV10 can choose the wrong magnetic order, or give one to a crystal that really has none."], "caution": "Some of these results are doubtful; see the notes after them.", "values": {"refractive_index_at_long_wavelengths": 2.59, "electronic_permittivity": 6.69, "refractive_index_at_589_nm": 2.46, "refractive_index_at_589_nm_by_polarisation": {"along b": 2.55, "at 5° from a": 2.55, "nearly perpendicular to the ab plane": 2.45}, "birefringence_at_long_wavelengths": 0.502, "birefringence_at_589_nm": 0.1, "abbe_number": null, "onset_of_direct_absorption_at_1_per_μm_eV": 1.38, "onset_above_band_gap_eV": 0.18, "onset_of_direct_absorption_at_10_per_μm_eV": 1.43, "direct_absorption_at_589_nm_per_μm": 22, "efficiency_of_an_ideal_solar_cell_0.5_μm_thick_by_direct_absorption_percent": 28.5}, "structure": {"cell": {"a": 7.415, "b": 12.866, "c": 8.462, "beta": 106.75}, "sites": [["Cs", "2a", 0, 0, 0], ["Cs", "4g", 0, 0.3425, 0], ["Li", "2d", 0, 0.5, 0.5], ["Pu", "4h", 0, 0.1674, 0.5], ["Se", "4i", 0.2163, 0, 0.6747], ["Se", "8j", 0.2334, 0.3268, 0.6826]], "relaxed_in": "r²SCAN+rVV10", "starting_structure": "a calculated one from the Alexandria database"}, "ground_state": {"method": "r²SCAN+rVV10", "program": "dft", "energy_above_hull_meV_per_atom": 61, "magnetic_order": "ferromagnetic", "kind_of_order_is_decided_in_this_method": false}, "notes_on_the_results": {"notes": ["Every transition is moved up by 0.88 eV, which makes the least direct gap 1.28 eV, as in HSE06. The band gap in HSE06 is 1.20 eV, and without phonons nothing is absorbed between the two.", "The transition across r²SCAN+rVV10's least direct gap, at the zone-boundary point k = (0.5, 0.5, 0), is forbidden or nearly so: its Kane energy 2|p|²/m is under 0.01 eV. The first transition at that point whose mean Kane energy is 1 eV or more lies 2.86 eV higher.", "The polarisations' onsets lie close together: their spread, from where one reaches 1 per μm to where all do, is 0.07 eV.", "Up to 8 eV, the mean ε₂, smoothed by 0.1 eV, has peaks of 5.4 at 1.6 eV, 4.5 at 4.4 eV and 4.1 at 5.9 eV.", "Light of 589 nm lies above the direct gap, so the index there is the real part of a complex one, which we haven't tested and which can change fast with the wavelength. The mean index rises by 0.1580 from 656 to 486 nm, for an Abbe number of 9.1, which doesn't count, since the crystal absorbs at or near those wavelengths.", "Sunlight (AM1.5G) offers 40.0 mA/cm² above the band gap of 1.20 eV, of which a film 500 nm thick on a mirror, with no reflection at its front, absorbs 34.3 by direct transitions. With only the radiative loss of a perfect absorber with that gap, a film's efficiency would be 28.5%. That is as uncertain as the absorption near the edge.", "The shift exceeds the gap that it corrects, so the strength of the absorption near the edge is uncertain. Where that absorption is strong, the index is uncertain too, even at long wavelengths. In a magnet one shift for all transitions is crude, and those within an ion's own shell, which colour many such crystals, are missing. With Pu, spin–orbit coupling could lower the edge by anything from almost nothing to about 1.2 eV, and no value from this spectrum is corrected for that. If p, d or f levels of Pu form a band edge, spin–orbit coupling mixes them, which can brighten a weak or forbidden transition, though not one that parity forbids. r²SCAN+rVV10 misplaces the f levels of Pu, so the transitions from or to them are unreliable.", "The remaining notes are on the crystal's structure and ground state.", "The ground state's moments on plutonium are the spins alone, without the orbital moments that spin–orbit coupling brings. The real moments on plutonium, and their order, may be quite different, or they may vanish.", "The magnetic order is undecided, since the states that were compared may fill their orbitals differently."]}, "run_times": {"this_property": ["HSE06 single point with band energies, 2 runs (12 atoms, 3×3×3 k-mesh, bands at 6 k-points, spin-polarised): 9.2 to 18 min each on 16 vCPUs (Intel Xeon).", "PBEsol+U single point, 2 runs (12 atoms, 8 k-points, spin-polarised): 21 s to 3.3 min each on 4 vCPUs (Intel Xeon).", "PBEsol+U search for the lowest filling of the orbitals (12 atoms, 8 k-points, spin-polarised, light settings): 4.2 min on 4 vCPUs (Intel Xeon).", "r²SCAN+rVV10 single point with independent-particle optics, 2 runs (12 atoms, 100 k-points, spin-polarised): 2.0 min (1 k-point for the optics, 41 empty bands) and 14 min (91 empty bands, k·p interpolation between the k-points) on 16 vCPUs (Intel Xeon).", "Together these used 12 vCPU-hours."]}}